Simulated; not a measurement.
{"title": "Electromigration barriers: the Si adatom on HfSi2(001)", "crystal": {"formula": "HfSi2", "structure": "C49", "space group": "Cmcm (63)", "r²SCAN conventional cell's edges in Å, and its angles": [3.656, 14.59, 3.641, 90.0, 90.0, 90.0]}, "face": "An ideal cut, bare and relaxed, with no search for a reconstruction or segregation. It has Hf and Si outermost.", "method": "Plane-wave PAW DFT, in a periodic slab of 90 atoms, 9.3 Å thick, with its lowest layers held, about 15 Å of vacuum and a dipole correction, at the perfect crystal's lattice at 0 K, with no spin–orbit coupling or zero-point energy. The learned potential PET-MAD proposed the starting structures, and gives none of the values. Structures and vibrations are r²SCAN's, without spin, with 0.25 eV of Gaussian smearing and k-points about 0.22 Å⁻¹ apart. Energies are single points on an interpolated mesh that is twice as fine, extrapolated from 0.15 eV of smearing to none, each with a search for lower electronic and magnetic states at 0.27 Å⁻¹. PBEsol and RPBE take those structures, scaled to their own volumes of the crystal. The smooth cutoff's middle is 360 eV in r²SCAN and 360 eV in the others.", "lab_check": "This method missed its lab check. The main method differed from 11 measured barriers of a metal's own adatom, on faces of Al, Cu, Ir, Rh and W, by 22% on average (9 too high), and gave no value for 1 more. Our limit for passing is 20%. Vacancies, formation energies and compounds' faces are unchecked.", "our_tests": "In r²SCAN, on pure metals, larger slabs moved 47 defects' easiest barriers on average by 5% of their mean size (0.29 eV at most, and 8 by over 10%), their formation energies by 10% (0.22 eV, and 22), and 39 activation energies by 4% (0.28 eV, and 7). Denser k-points moved barriers and activation energies by under 1% on average, and δD's prefactor by up to twofold. Compounds' faces weren't tested so. A search can miss a lower form or route. ", "about": "As this defect travels it carries 1 Si atom with it. A migration barrier is the highest saddle of the lowest route found on which the defect advances without end, over the lowest form that has the same atoms, which needn't lie on that route. How much it carries depends on its number too, so the activation energy adds its formation energy, with atoms taken from or given to the bulk. That is an effective energy at 300 °C, with the chemical potentials that the bulk's single defects set at the exact composition. δD is its number per area in equilibrium, with its vibrations' entropy, times its diffusion coefficient and an atom's volume, on a terrace with no steps or thermal expansion. Neither δD nor the activation energy is given where it forms for under 0.15 eV in this slab, since a face with so cheap a defect wouldn't stay as it was cut. Rates are from classical harmonic transition-state theory, with the forms in equilibrium with each other, and are poor for barriers under about 0.15 eV. All methods use r²SCAN's vibrations of all the free atoms, in which any mode under 0.9 THz counts as that, but for a saddle's unstable one. Diffusion is that of a walk on the listed hops. A hop with no prefactor of its own takes that of r²SCAN's limiting one, and a form with no vibrations of its own takes the entropy of r²SCAN's lowest. The walk's count of parallel paths can be threefold off. The temperatures stand for a working chip, an accelerated test and the hottest step in making its wiring, at zero pressure. The current's force isn't calculated here. Lengths are in Å, volumes in Å³, charges in e and moments in μB. Bader charges are rough, and are left out where the program found their basins unstable.", "search": {"about": "The potential tried the extra atom's hops, alone and in exchange with a neighbour. The defect could have at most two further misplaced atoms or empty sites, within about 5 Å, and no deeper than 1.6 Å. That width left out its displaced neighbours. It sought no saddle over 7 eV. r²SCAN screened the likely hops by single points, and refined the lowest routes by climbing-image elastic bands.", "on the potential": {"forms": 9, "elastic bands": 231}, "in r²SCAN": {"single points": 23, "relaxations": 6, "elastic bands": 5}}, "supercell": [[9.1402, -7.2948, 0.0], [9.1402, 7.2948, 0.0], [0.0, 0.0, 24.0]], "top layers of the clean face, in r²SCAN": {"Si": {"mean Bader charge": -0.68}, "Hf": {"mean Bader charge": 1.48}}, "forms, with energies over each method's lowest": [{"form": 1, "energy, eV": {"r²SCAN": 0.0, "PBEsol": 0.0, "RPBE": 0.0}, "in r²SCAN": {"parts": [{"part": "Si adatom", "height over the top": 0.98, "straight beneath": "Hf, 2.9 down", "neighbours": {"Si": "2 at 2.37, 1 at 2.40", "Hf": "1 at 2.94"}, "Bader charge": -0.04}], "structure": {"elements, in order": "Si30Hf15Si31Hf15", "positions": [[12.7962, -3.644, 6.5], [1.828, 0.7756, 6.5], [10.9682, -3.6508, 8.3207], [12.7962, -0.7756, 8.3207], [12.7962, -3.644, 10.1414], [1.828, 0.7756, 10.1414], [7.3121, 3.6508, 6.5], [5.4841, 0.7756, 6.5], [5.4841, 3.644, 8.3207], [16.4523, -0.7756, 8.3207], [7.3121, 3.6508, 10.1414], [5.4841, 0.7756, 10.1414], [10.9682, 3.6508, 6.5], [9.1402, 0.7756, 6.5], [9.1401, 3.644, 8.3207], [1.828, -0.7756, 8.3207], [10.9682, 3.6508, 10.1414], [9.1402, 0.7756, 10.1414], [5.4841, -3.644, 6.5], [12.7962, 0.7756, 6.5], [12.7962, 3.644, 8.3207], [5.4841, -0.7756, 8.3207], [5.4841, -3.644, 10.1414], [12.7962, 0.7756, 10.1414], [9.1401, -3.644, 6.5], [16.4523, 0.7756, 6.5], [7.3121, -3.6508, 8.3207], [9.1401, -0.7756, 8.3207], [9.1401, -3.644, 10.1414], [16.4523, 0.7756, 10.1414], [10.9682, -1.5429, 6.5], [3.6561, 1.5429, 8.3207], [10.9682, -1.5429, 10.1414], [14.6242, -1.5429, 6.5], [7.3121, 1.5429, 8.3207], [14.6242, -1.5429, 10.1414], [9.1401, 5.7519, 6.5], [10.9682, 1.5429, 8.3207], [9.1401, 5.7519, 10.1414], [3.6561, -1.5429, 6.5], [14.6242, 1.5429, 8.3207], [3.6561, -1.5429, 10.1414], [7.3121, -1.5429, 6.5], [9.1402, -5.7519, 8.3207], [7.3121, -1.5429, 10.1414], [10.9682, -3.6379, 11.9451], [12.8047, -0.7715, 11.9738], [12.8026, -3.6328, 13.8496], [1.828, 0.7312, 13.779], [10.9683, -3.7258, 15.5384], [12.8597, -0.5387, 15.816], [5.4881, 3.6639, 11.958], [16.4532, -0.7813, 11.9777], [7.3107, 3.6562, 13.8564], [5.4936, 0.7516, 13.774], [5.485, 3.6127, 15.536], [16.4466, -0.5299, 15.7477], [9.1444, 3.6564, 11.9602], [1.828, -0.7866, 11.9762], [10.9682, 3.6512, 13.8481], [9.1631, 0.7548, 13.7868], [9.1498, 3.6057, 15.5297], [1.828, -0.5245, 15.7605], [12.7919, 3.6565, 11.9602], [5.4831, -0.7814, 11.9777], [5.4856, -3.6385, 13.8562], [12.7732, 0.7545, 13.7868], [12.7866, 3.6056, 15.5299], [5.4898, -0.53, 15.7477], [7.3082, -3.6308, 11.9582], [9.1317, -0.7715, 11.9738], [9.1338, -3.6327, 13.8499], [16.4428, 0.7515, 13.7739], [7.3109, -3.6821, 15.536], [9.0766, -0.5386, 15.8158], [1.8283, 5.653, 16.7345], [3.6533, 1.5391, 11.9751], [10.9682, -1.4989, 13.8022], [3.6723, 1.5001, 15.5099], [7.3146, 1.5291, 11.9687], [14.6209, -1.4959, 13.8734], [7.3191, 1.5156, 15.5066], [10.9682, 1.5304, 11.9544], [9.1422, 5.8038, 13.8682], [10.9682, 1.5368, 15.527], [14.6218, 1.5291, 11.9687], [3.654, -1.491, 13.8683], [14.6173, 1.5158, 15.5061], [9.143, -5.7556, 11.9751], [7.3155, -1.4957, 13.8734], [9.1239, -5.7946, 15.5098]]}}}, {"form": 2, "energy, eV": {"r²SCAN": 0.43, "PBEsol": 0.36, "RPBE": 0.43}, "in r²SCAN": {"parts": [{"part": "Si adatom", "height over the top": 0.28, "straight beneath": "no atom", "neighbours": {"Si": "1 at 2.30, 2 at 2.33, 1 at 2.52"}}]}}, {"form": 3, "energy, eV": {"PBEsol": 0.41, "RPBE": 0.5}, "in r²SCAN": {"parts": [{"part": "Si adatom", "height over the top": 0.15, "straight beneath": "no atom", "neighbours": {"Si": "1 at 2.40, 1 at 2.46, 1 at 2.48, 1 at 2.64", "Hf": "1 at 2.83, 1 at 2.88"}}], "dumbbell": "Si and Si share Si's site, 2.48 Å apart.", "other atoms far off any site, with that distance": [["Si", 1.49]]}}, {"form": 4, "energy, eV": {"r²SCAN": 0.9, "PBEsol": 0.9, "RPBE": 0.78}, "in r²SCAN": {"parts": [{"part": "Si adatom", "height over the top": 1.56, "straight beneath": "no atom", "neighbours": {"Si": "1 at 2.51, 1 at 2.63", "Hf": "2 at 2.66"}}]}}], "hops, with energies likewise": [{"hop": 1, "from form": 2, "to form": 3, "moves": ["Si goes 1.36 Å, from Si's site to off the sites"], "saddle, eV": {"r²SCAN": 0.54, "PBEsol": 0.42}, "r²SCAN Vineyard prefactor from form 1, THz": 11.0}, {"hop": 2, "from form": 2, "to form": 4, "moves": ["Si goes 2.49 Å, from Si's site to off the sites", "Si goes 2.23 Å, from off the sites to Si's site"], "saddle, eV": {"r²SCAN": 1.7, "PBEsol": 1.58, "RPBE": 1.53}, "r²SCAN Vineyard prefactor from form 1, THz": 79.0}, {"hop": 3, "from form": 4, "to form": 2, "moves": ["Si goes 3.68 Å"], "saddle, eV": {"r²SCAN": 1.75, "PBEsol": 1.73, "RPBE": 1.59}, "r²SCAN Vineyard prefactor from form 1, THz": 44.0}], "directions": {"along [100]": {"the hops in one period of r²SCAN's route, each in some orientation and sense": [1, 1], "limiting hop": {"r²SCAN": 1, "PBEsol": 1, "RPBE": 1}, "migration barrier, eV": {"r²SCAN": 0.54, "PBEsol": 0.42}, "form 1 isn't on this route, whose barrier from its own lowest form is, in eV": {"r²SCAN": 0.12, "PBEsol": 0.06, "RPBE": 0.09}, "rates": {"r²SCAN unstable mode, i THz": 2.1, "r²SCAN Vineyard prefactor from form 1, in the fixed cell, THz": 11.0, "log10 of the passages over one such saddle each way, per second, over the number of defects in the lowest form": {"100 °C": {"r²SCAN": 5.7, "PBEsol": 7.3, "RPBE": 6.0, "spread": 1.6}, "300 °C": {"r²SCAN": 8.3, "PBEsol": 9.3, "RPBE": 8.5, "spread": 1.0}, "400 °C": {"r²SCAN": 9.0, "PBEsol": 9.9, "RPBE": 9.1, "spread": 0.9}}}, "log10 of the defect's own diffusion coefficient at 300 °C, in cm²/s": {"r²SCAN": -6.9, "PBEsol": -5.8, "RPBE": -6.7}, "limiting saddle, in r²SCAN": {"moving atoms": [{"element": "Si", "off the straight line": 0.12, "neighbours": {"Si": "1 at 2.42, 1 at 2.43, 1 at 2.82, 1 at 2.96", "Hf": "1 at 2.73, 1 at 2.82"}, "Bader charge": -0.37}], "structure": {"elements, in order": "Si30Hf15Si31Hf15", "positions": [[12.7962, -3.644, 6.5], [1.828, 0.7756, 6.5], [10.9682, -3.6508, 8.3207], [12.7962, -0.7756, 8.3207], [12.7962, -3.644, 10.1414], [1.828, 0.7756, 10.1414], [7.3121, 3.6508, 6.5], [5.4841, 0.7756, 6.5], [5.4841, 3.644, 8.3207], [16.4523, -0.7756, 8.3207], [7.3121, 3.6508, 10.1414], [5.4841, 0.7756, 10.1414], [10.9682, 3.6508, 6.5], [9.1402, 0.7756, 6.5], [9.1402, 3.644, 8.3207], [1.828, -0.7756, 8.3207], [10.9682, 3.6508, 10.1414], [9.1402, 0.7756, 10.1414], [5.4841, -3.644, 6.5], [12.7962, 0.7756, 6.5], [12.7962, 3.644, 8.3207], [5.4841, -0.7756, 8.3207], [5.4841, -3.644, 10.1414], [12.7962, 0.7756, 10.1414], [9.1402, -3.644, 6.5], [16.4523, 0.7756, 6.5], [7.3121, -3.6508, 8.3207], [9.1402, -0.7756, 8.3207], [9.1402, -3.644, 10.1414], [16.4523, 0.7756, 10.1414], [10.9682, -1.5429, 6.5], [3.6561, 1.5429, 8.3207], [10.9682, -1.5429, 10.1414], [14.6242, -1.5429, 6.5], [7.3121, 1.5429, 8.3207], [14.6242, -1.5429, 10.1414], [9.1402, 5.7519, 6.5], [10.9682, 1.5429, 8.3207], [9.1402, 5.7519, 10.1414], [3.6561, -1.5429, 6.5], [14.6242, 1.5429, 8.3207], [3.6561, -1.5429, 10.1414], [7.3121, -1.5429, 6.5], [9.1402, -5.7519, 8.3207], [7.3121, -1.5429, 10.1414], [10.9346, -3.6248, 11.9523], [12.7809, -0.7858, 11.978], [12.7377, -3.662, 13.6617], [1.8293, 0.7525, 13.7747], [10.7876, -3.7011, 15.5852], [12.8084, -0.4474, 15.8805], [5.4948, 3.6674, 11.9719], [16.4603, -0.7987, 11.9666], [7.3556, 3.6644, 13.7415], [5.4931, 0.796, 13.8013], [6.2732, 4.0391, 15.8896], [16.4148, -0.6258, 15.7985], [9.1729, 3.6684, 11.9514], [1.8427, -0.7819, 11.9763], [11.0045, 3.6657, 13.8311], [9.1499, 0.739, 13.7702], [9.1802, 3.6499, 15.5243], [1.8589, -0.4879, 15.7613], [12.8075, 3.6569, 11.9713], [5.4869, -0.7559, 11.9932], [5.4838, -3.6405, 13.8632], [12.7981, 0.7444, 13.7964], [12.798, 3.6099, 15.5491], [5.4809, -0.4269, 15.7877], [7.2989, -3.6348, 11.9625], [9.1327, -0.7906, 11.9768], [9.0808, -3.6418, 13.7958], [16.4417, 0.6932, 13.791], [7.3255, -3.6796, 15.549], [9.1385, -0.5169, 15.7661], [3.8926, 4.4855, 15.8715], [3.6603, 1.5297, 11.9717], [10.9496, -1.5004, 13.8801], [3.6192, 1.5962, 15.514], [7.3135, 1.5438, 11.9741], [14.6206, -1.5018, 13.8266], [7.3738, 1.5703, 15.5268], [10.9679, 1.5325, 11.9682], [9.1781, 5.8159, 13.8612], [10.9567, 1.5369, 15.5084], [14.6277, 1.5206, 11.9703], [3.6763, -1.4769, 13.8827], [14.6476, 1.5162, 15.5128], [9.1378, -5.7612, 11.9708], [7.2996, -1.4794, 13.8887], [9.1091, -5.8039, 15.5084]]}}}, "across [100]": {"the hops in one period of r²SCAN's route, each in some orientation and sense": [3, 2], "limiting hop": {"r²SCAN": 3, "PBEsol": 3, "RPBE": 3}, "migration barrier, eV": {"r²SCAN": 1.75, "PBEsol": 1.73, "RPBE": 1.59, "spread": "0.17 eV, or 10% of their mean size"}, "form 1 isn't on this route, whose barrier from its own lowest form is, in eV": {"r²SCAN": 1.33, "PBEsol": 1.38, "RPBE": 1.16}, "rates": {"r²SCAN unstable mode, i THz": 2.7, "r²SCAN Vineyard prefactor from form 1, in the fixed cell, THz": 44.0, "log10 of the passages over one such saddle each way, per second, over the number of defects in the lowest form": {"100 °C": {"r²SCAN": -10.0, "PBEsol": -9.8, "RPBE": -7.8, "spread": 2.2}, "300 °C": {"r²SCAN": -1.8, "PBEsol": -1.6, "RPBE": -0.3, "spread": 1.5}, "400 °C": {"r²SCAN": 0.5, "PBEsol": 0.7, "RPBE": 1.8, "spread": 1.3}}}, "log10 of the defect's own diffusion coefficient at 300 °C, in cm²/s": {"r²SCAN": -15.9, "PBEsol": -15.6, "RPBE": -14.4}, "limiting saddle, in r²SCAN": {"moving atoms": [{"element": "Si", "off the straight line": 0.82, "neighbours": {"Si": "1 at 2.29, 1 at 3.15", "Hf": "1 at 2.68"}, "Bader charge": -0.08, "moment": 0.3}], "structure": {"elements, in order": "Si30Hf15Si31Hf15", "positions": [[12.7962, -3.644, 6.5], [1.828, 0.7756, 6.5], [10.9682, -3.6508, 8.3207], [12.7962, -0.7756, 8.3207], [12.7962, -3.644, 10.1414], [1.828, 0.7756, 10.1414], [7.3121, 3.6508, 6.5], [5.4841, 0.7756, 6.5], [5.4841, 3.644, 8.3207], [16.4523, -0.7756, 8.3207], [7.3121, 3.6508, 10.1414], [5.4841, 0.7756, 10.1414], [10.9682, 3.6508, 6.5], [9.1402, 0.7756, 6.5], [9.1402, 3.644, 8.3207], [1.828, -0.7756, 8.3207], [10.9682, 3.6508, 10.1414], [9.1402, 0.7756, 10.1414], [5.4841, -3.644, 6.5], [12.7962, 0.7756, 6.5], [12.7962, 3.644, 8.3207], [5.4841, -0.7756, 8.3207], [5.4841, -3.644, 10.1414], [12.7962, 0.7756, 10.1414], [9.1402, -3.644, 6.5], [16.4523, 0.7756, 6.5], [7.3121, -3.6508, 8.3207], [9.1402, -0.7756, 8.3207], [9.1402, -3.644, 10.1414], [16.4523, 0.7756, 10.1414], [10.9682, -1.5429, 6.5], [3.6561, 1.5429, 8.3207], [10.9682, -1.5429, 10.1414], [14.6242, -1.5429, 6.5], [7.3121, 1.5429, 8.3207], [14.6242, -1.5429, 10.1414], [9.1402, 5.7519, 6.5], [10.9682, 1.5429, 8.3207], [9.1402, 5.7519, 10.1414], [3.6561, -1.5429, 6.5], [14.6242, 1.5429, 8.3207], [3.6561, -1.5429, 10.1414], [7.3121, -1.5429, 6.5], [9.1402, -5.7519, 8.3207], [7.3121, -1.5429, 10.1414], [10.9676, -3.632, 11.9652], [12.7996, -0.7745, 11.9736], [12.8154, -3.6353, 13.848], [1.8172, 0.7488, 13.7905], [10.9846, -3.5982, 15.5456], [12.7851, -0.5294, 15.7413], [5.4841, 3.6613, 11.9573], [16.4541, -0.7839, 11.9782], [7.3102, 3.6521, 13.8643], [5.4796, 0.7636, 13.7832], [5.479, 3.6051, 15.5458], [16.4202, -0.5478, 15.7588], [9.1418, 3.6608, 11.9636], [1.8279, -0.7783, 11.9801], [10.9688, 3.6528, 13.8612], [9.1384, 0.7622, 13.7791], [9.1385, 3.6028, 15.5365], [1.8333, -0.5439, 15.7509], [12.8067, 3.6611, 11.9673], [5.4839, -0.7814, 11.9834], [5.4825, -3.6366, 13.8598], [12.7983, 0.7646, 13.7756], [12.8023, 3.6036, 15.5367], [5.4811, -0.5145, 15.7597], [7.3274, -3.6325, 11.9725], [9.1301, -0.7757, 11.9773], [9.1337, -3.6523, 13.8275], [16.4619, 0.7313, 13.7844], [7.3687, -3.6738, 15.5762], [9.1444, -0.5293, 15.755], [0.7091, 3.245, 17.4791], [3.6488, 1.5335, 11.9711], [10.969, -1.4693, 13.8301], [3.6502, 1.5074, 15.5312], [7.3103, 1.5327, 11.9646], [14.6185, -1.4922, 13.8631], [7.3138, 1.5124, 15.5226], [10.9667, 1.5335, 11.9605], [9.1424, 5.803, 13.8701], [10.9668, 1.5083, 15.518], [14.6324, 1.5347, 11.969], [3.6565, -1.4889, 13.8647], [14.6242, 1.5088, 15.5097], [9.1427, -5.769, 11.9499], [7.3128, -1.4879, 13.884], [9.1144, -5.7876, 15.5784]]}}}}, "for reference, copper's adatom on (111), calculated alike": {"migration barrier, eV": {"r²SCAN": 0.05, "PBEsol": 0.05, "RPBE": 0.05}, "activation energy, with its formation, eV": {"r²SCAN": 0.94, "PBEsol": 0.99, "RPBE": 0.75}}, "doubts": ["Some of these results are doubtful; see the notes after them."], "notes_on_the_results": {"doubts": ["The potential's search left paths untried or unsettled that might be lower.", "The search found other magnetic states, lower by up to 0.02 eV in r²SCAN. Their energies are used, but their structures weren't relaxed again. r²SCAN tends to overstate metals' magnetism.", "In r²SCAN the Si adatom on (001) forms for under 0.15 eV, so in equilibrium this face wouldn't stay as it was cut."]}, "run_times": ["r²SCAN relaxation of the crystal, and its stresses in each functional, in the DFT code (6 atoms): 218 s on 16 vCPUs (AMD EPYC).", "r²SCAN relaxation of the clean face in the DFT code (18 atoms): 16 s on 16 vCPUs (AMD EPYC).", "r²SCAN relaxation, 7 runs (90 to 91 atoms): 9 to 18 s each on one H100.", "r²SCAN single point, with a search for lower electronic states, in the DFT code (90 atoms): 417 s on 16 vCPUs (Intel Xeon).", "PBEsol single point, with a search for lower electronic states, in the DFT code, 8 runs (90 to 91 atoms): 14 to 23 s each on one H100.", "RPBE single point, with a search for lower electronic states, in the DFT code, 8 runs (90 to 91 atoms): 14 to 23 s each on one H100.", "r²SCAN vibrations in the DFT code (90 atoms): 61 s on one H100.", "search for forms and paths on a learned potential (91 atoms): 1,807 s on 16 vCPUs (AMD EPYC).", "r²SCAN single points on proposed structures in the DFT code, 4 runs (91 atoms): 18 to 24 s each on one H100.", "r²SCAN climbing-image elastic band in the DFT code, 5 runs (91 atoms): 24 to 38 s each on one H100.", "r²SCAN single point, with a search for lower electronic states, in the DFT code, 7 runs (91 atoms): 20 to 40 s each on one H100.", "r²SCAN vibrations, for some of the atoms, in the DFT code, 10 runs (91 atoms): 125 to 193 s each on one H100."]}